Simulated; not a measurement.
{"formula": "BaCrF7", "space_group": "P2_1/c", "property": "orbital make-up of the electronic states", "method": {"name": "r²SCAN+U (U = 1 eV on Cr), with Löwdin's projections of the states", "program": "our DFT code", "known_error": "In our tests on eleven compounds of Cr to Ni, VASP's U, which acts on other orbitals than our DFT code's, gave the d states 1 to 9 points more of the valence edge, in one made the lowest empty state another band's, and moved the d states' centre up by up to 0.4 eV and the anion's p down by up to 0.6 in the five where those were compared, while another choice of orbitals often changes a share by 10 to 60% of itself."}, "notes": ["Our DFT code projects the states on free atoms' orbitals, made orthogonal by Löwdin's method, and our own script averages over energy, so counts and shares are approximate.", "The remaining notes are on the crystal's structure and ground state.", "r²SCAN+U can choose the wrong magnetic order, or give one to a crystal that really has none."], "caution": "The crystal's structure or ground state is in some doubt; see the notes after the results.", "structure": {"cell": {"a": 5.332, "b": 9.785, "c": 9.811, "beta": 93.68}, "sites": [["Ba", "4e", 0.2463, 0.2091, 0.0022], ["Cr", "4e", 0.317, 0.6052, 0.1922], ["F", "4e", 0.044, 0.6877, 0.2488], ["F", "4e", 0.0979, 0.5329, 0.5816], ["F", "4e", 0.1558, 0.0458, 0.6392], ["F", "4e", 0.2459, 0.6893, 0.0277], ["F", "4e", 0.396, 0.5347, 0.3599], ["F", "4e", 0.4035, 0.0431, 0.3723], ["F", "4e", 0.5053, 0.7444, 0.7456]], "relaxed_in": "r²SCAN+U (U = 1 eV on Cr)", "starting_structure": "a calculated one from the Materials Project"}, "values": {"filled_shells": null, "shares_at_the_fermi_level_percent": null}, "ground_state": {"method": "r²SCAN+U", "program": "our DFT code", "energy_above_hull_meV_per_atom": 16, "magnetic_order": "ferromagnetic", "kind_of_order_is_decided_in_this_method": false}, "notes_on_the_results": {"notes": ["A run for this analysis departs from the ground state's: the energy differs by over 25 meV per atom and a moment differs by 0.48 μB. So one of the two isn't converged, or they are in different states. For that reason its figures, which follow, don't count as the crystal's values. Filled states per atom, of the shells that this analysis covers, with their centre, and in brackets their mean energies around the 10% and the 90% mark: Ba 5p, 6.0 electrons at −9.66 eV (−9.82 to −8.43); Cr 3d, 3.6 electrons at −4.16 eV (−5.49 to −0.33); F 2p, 5.5 electrons at −3.11 eV (−5.02 to −1.66). Energies are from the Fermi level, and states are counted down to −12 eV, or −17 for Ba 5p. A shell may have gaps between its marks, and a little weight in a distant band can pull either one far out. The U lowers the filled states of the shell that it acts on and raises the empty ones, so these figures depend on its size.", "A run for this analysis departs from the ground state's: the energy differs by over 25 meV per atom and a moment differs by 0.48 μB. So one of the two isn't converged, or they are in different states. For that reason its figures, which follow, don't count as the crystal's values. States at the Fermi level, per eV and per atom of each element: Ba 5d 0.021, Cr 3d 1.164 and F 2p 0.423. So the states there are 1% Ba 5d, 27% Cr 3d, 70% F 2p and 2% in other orbitals. All the states, of both spins, per eV and atom: 0.471 at the Fermi level. Below it they average 0.364 over 0.3 eV and 0.221 over 1.5 eV, and above it 0.377 and 0.149. Averaged over about 0.1 eV, the curve that gives those means has 0.836 at its own Fermi level, so the figures at the Fermi level depend much on how the states are smeared and sampled. Within 1.5 eV of the Fermi level, and averaged over about 0.1 eV, that density is highest (0.84) at the Fermi level, and stays above half of that from −0.13 to +0.13 eV. It is lowest (0.000) at +1.40 eV. The U lowers the filled states of the shell that it acts on and raises the empty ones, so these figures depend on its size.", "The remaining notes are on the crystal's structure and ground state.", "The magnetic order is undecided, since the lowest states are too close to rank with confidence.", "The electrons with a U may settle in several states, and this is the lowest that a search found in this cell.", "The ground state's Fermi level lies less than 0.1 eV above a gap of about 0.3 eV, with 2 electrons between them for every 36 atoms, and less than 0.1 eV below a gap of about 0.6 eV, with 2 holes between them for every 36 atoms.", "The crystal comes out as a metal with its U, which suits insulators: a U favours moments, and an order of charges or orbitals that would open a gap can be missed."]}, "run_times": {"this_property": ["Our DFT code, r²SCAN+U single point with density of states, 2 runs (36 atoms, 112 k-points, 637-point k-mesh for the density of states, spin-polarised): 6.0 to 7.0 min each on 16 vCPUs (AMD EPYC).", "Our DFT code, r²SCAN+U single point with density of states, 2 runs (36 atoms, 360 k-points, 637-point k-mesh for the density of states, spin-polarised): 7.9 to 8.7 min each on 32 vCPUs (AMD EPYC).", "Together these used 12 vCPU-hours.", "Of these, the runs added for the analysis of the shells (methods run: r²SCAN+U) used 5.8 vCPU-hours.", "Of these, the runs added for the analysis of the Fermi level (methods run: r²SCAN+U) used 6.5 vCPU-hours.", "A calculation may also rest on runs that weren't added for it."]}}